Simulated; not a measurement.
{"formula": "Sr2MnPt3Ga4", "space_group": "P-4m2", "property": "Bader charges", "method": {"name": "r²SCAN, with Bader's analysis of the density", "program": "our DFT code", "known_error": "In our tests on over 100 crystals, our DFT code's and VASP's mean charges of an element differed by 0.01 e in the median, and by about 0.3 e at most, in perchlorates, where our DFT code's match a calculation with all the electrons."}, "notes": ["Sites are numbered by element in the order of the structure's list, and are given only where an element's atoms differ by 0.05 e or more.", "A Bader charge is not an oxidation state: in a salt it's usually smaller, and in an alloy it also counts how the atoms share the space.", "Our own script averages the atoms' charges, and gives any maximum of the density on a bond between two like atoms of a non-metal or metalloid to those atoms.", "Electrons between the atoms, as in an electride, count as an atom's unless the density has a maximum there.", "The values leave out spin–orbit coupling.", "The remaining notes are on the crystal's structure and ground state.", "r²SCAN can give a metal moments that are too large, or that the real one lacks, and can choose the wrong order."], "caution": "The crystal's structure or ground state is in some doubt; see the notes after the results.", "values": {"mean_charges_e": {"Sr": 1.41, "Mn": 0.48, "Pt": -1.41, "Ga": 0.23}, "charges_of_unlike_sites_e": {"Pt1": -1.34, "Pt2": -1.44, "Ga1": 0.51, "Ga2": 0.53, "Ga3": -0.05}, "mean_basin_volumes_Å3": {"Sr": 17.9, "Mn": 15.7, "Pt": 27.1, "Ga": 16.5}}, "structure": {"cell": {"a": 4.3, "c": 10.756}, "sites": [["Sr", "2g", 0, 0.5, 0.2525], ["Mn", "1a", 0, 0, 0], ["Pt", "1b", 0.5, 0.5, 0], ["Pt", "2g", 0, 0.5, 0.6275], ["Ga", "1c", 0.5, 0.5, 0.5], ["Ga", "1d", 0, 0, 0.5], ["Ga", "2g", 0, 0.5, 0.8661]], "relaxed_in": "r²SCAN", "starting_structure": "a calculated one from the Alexandria database"}, "ground_state": {"method": "r²SCAN", "program": "our DFT code", "energy_above_hull_meV_per_atom": 32, "magnetic_order": "antiferromagnetic"}, "notes_on_the_results": {"notes": ["The remaining notes are on the crystal's structure and ground state.", "In its magnetic order, a distortion shifts atoms by up to 0.01 Å, which is averaged out in the structure that is given."]}, "run_times": {"this_property": ["Our DFT code, r²SCAN single point with Bader charges (20 atoms, 240 k-points, spin-polarised): 79 s on 16 vCPUs (AMD EPYC)."]}}